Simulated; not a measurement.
{"formula": "Na2AmO2(BO3)", "space_group": "Cmcm", "property": "magnetic ground state among collinear orders", "method": {"name": "r²SCAN", "program": "dft", "known_error": "On compounds of Ce, Yb and the actinides in our tests, it told rightly whether a magnet has a net moment or is an antiferromagnet in 29 of 41, and gave moments to 30 of 43 that have no magnetic order."}, "notes": ["The moments are spins alone, and a site's is that within a sphere whose radius is about 0.4 of its atom's shortest bond.", "A label such as O3 counts that element's sites, in the structure's order.", "The values with spin–orbit coupling rest on a further run, with no atom moved and the spins started along c. All the others leave it out.", "Nearly all the compounds of Am from which the hull is built are copies of like elements' compounds, so a missing competing phase is likelier than usual.", "A partly filled 5f shell has several states in r²SCAN, and a calculation can end in one that is up to 0.1 eV per atom above the lowest, with another gap and another ranking of the magnetic orders. In our tests against measurement, r²SCAN bound trivalent americium too weakly, by about 0.8 eV for each Am atom, and tetravalent by 0.4. So it can make americium divalent where it really isn't.", "The moments on americium are the spins alone, without the orbital moment, which opposes the spin and is usually as large or larger. The real moments on americium, and their order, may be quite different, or they may vanish.", "r²SCAN puts the filled 5f levels of americium too high and the empty ones too low, so the real gap may be much wider than r²SCAN's, as it was by 1.5 to 2 eV in our tests of three dioxides."], "caution": "Some of these results are doubtful; see the notes after them.", "values": {"magnetic_order": "antiferromagnetic", "kind_of_order_is_decided_in_this_method": true, "net_moment_μB_per_formula_unit": 0.0, "site_moments_μB": {"Am": [3.51, -3.51], "O3": [0.16, -0.16]}, "with_spin_orbit": {"sizes_of_spin_moments_μB": {"Am": 3.31, "O": {"from": 0.0, "to": 0.14}}}, "without_it_on_the_same_k_points": {"sizes_of_spin_moments_μB": {"Am": 3.51, "O": {"from": 0.01, "to": 0.16}}}, "list_of_orders": [{"order": "spins opposed in all of the Am–Am pairs at 3.97 Å, none at 5.85 Å and half at 5.88 Å", "energy_meV_per_magnetic_atom": -2.8}, {"order": "spins opposed in all of the Am–Am pairs at 3.97 Å, all at 5.85 Å and all at 5.88 Å", "energy_meV_per_magnetic_atom": -2.5}, {"order": "spins opposed in all of the Am–Am pairs at 3.97 Å, all at 5.85 Å and none at 5.88 Å", "energy_meV_per_magnetic_atom": -1.9}, {"order": "the ground state's order (spins opposed in half of the Am–Am pairs at 3.97 Å, half at 5.85 Å and none at 5.88 Å)", "energy_meV_per_magnetic_atom": -1.7}, {"order": "parallel spins", "energy_meV_per_magnetic_atom": 0}]}, "structure": {"cell": {"a": 9.749, "b": 6.609, "c": 6.957}, "sites": [["Na", "8e", 0.1822, 0, 0], ["Am", "4c", 0, 0.3559, 0.25], ["B", "4c", 0, 0.7985, 0.25], ["O", "4c", 0, 0.005, 0.25], ["O", "8f", 0, 0.3112, 0.5824], ["O", "8g", 0.1924, 0.3423, 0.25]], "relaxed_in": "r²SCAN", "starting_structure": "a guess, made by putting other elements into another crystal's structure, with its cell estimated from like compounds, by learned potentials and a fit to DFT's volumes"}, "ground_state": {"method": "r²SCAN", "program": "dft", "energy_above_hull_meV_per_atom": 5}, "notes_on_the_results": {"notes": ["By their coarse meshes of k-points, the list's energies can be several meV off.", "Spins are opposed in half of the Am–Am pairs at 3.97 Å. The spins form (001) layers 3.5 Å apart, two up and two down.", "This is the lowest state found from nine collinear starts. The list's distances and energies, per Am, are from rougher runs with fewer k-points, on the structure to which parallel spins first relaxed. With the two compared states relaxed and with the full k-points, this state lies 2.3 meV per Am below parallel spins. The order that is lowest in the list has no final run to set against this one, so the pattern of the opposed spins is in doubt. The list leaves out further states, from −1.7 up.", "Parallel spins gain 6.1 meV per Am by a distortion that changes the crystal's symmetry, to which an opposed order led, and the comparison allows for that. Much of that gain may come from another filling of the f orbitals, and not from the atoms' moves.", "In its magnetic order, a distortion shifts atoms by up to 0.05 Å, which is averaged out in the structure that is given. Before that averaging, Am has 7 O (2 at 1.88 and 5 at 2.32 to 2.54 Å).", "The ground state's band edges weren't searched for again with spin–orbit coupling, so its gap with that may be too wide."]}}